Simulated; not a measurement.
{"formula": "Li3Sr2USe6", "space_group": "C2/m", "property": "band gap", "method": {"name": "HSE06, without phonons or spin–orbit coupling", "program": "dft", "known_error": "We have no test on such magnets, and in our tests on four magnetic dioxides of actinides HSE06 missed the measured gap by 0.3 eV on average."}, "notes": ["Whether the gap is direct is judged in the zone of the magnetic cell, which is twice as large as the crystal's primitive cell and folds its bands.", "Spin–orbit coupling, which is left out, splits a partly filled f shell, and may change this gap markedly.", "The remaining notes are on the crystal's structure and ground state.", "A partly filled 5f shell has several states in r²SCAN, and a calculation can end in one that is up to 0.1 eV per atom above the lowest, with another gap and another ranking of the magnetic orders.", "The ground state's moments on uranium are the spins alone, without the orbital moments that spin–orbit coupling brings. The real moments on uranium, and their order, may be quite different, or they may vanish.", "r²SCAN puts the filled 5f levels of uranium too high and the empty ones too low, so the real gap may be much wider than r²SCAN's.", "r²SCAN+rVV10 can choose the wrong magnetic order, or give one to a crystal that really has none."], "caution": "The crystal's structure or ground state is in some doubt; see the notes after the results.", "structure": {"cell": {"a": 7.289, "b": 12.988, "c": 6.798, "beta": 109.58}, "sites": [["Li", "2a", 0, 0, 0], ["Li", "4g", 0, 0.3663, 0], ["Sr", "4h", 0, 0.1711, 0.5], ["U", "2d", 0, 0.5, 0.5], ["Se", "4i", 0.2653, 0, 0.7452], ["Se", "8j", 0.2306, 0.3511, 0.7609]], "relaxed_in": "r²SCAN+rVV10", "starting_structure": "a calculated one from the Alexandria database"}, "values": {"band_gap_eV": 2.23, "gap_type": "direct", "least_direct_gap_eV": 2.23, "band_gap_with_spin_orbit_eV": null}, "ground_state": {"method": "r²SCAN+rVV10", "program": "dft", "energy_above_hull_meV_per_atom": 20, "band_gap_eV": 1.46, "band_gap_with_spin_orbit_eV": 1.25, "magnetic_order": "antiferromagnetic"}, "notes_on_the_results": {"notes": ["HSE06 with spin–orbit coupling isn't set up here for magnets. The change that the coupling makes in r²SCAN+rVV10 would leave a gap of 2.02 eV, but what it does to this partly filled shell there needn't hold in HSE06.", "The remaining notes are on the crystal's structure and ground state.", "The ground state's band edges weren't searched for again with spin–orbit coupling, so its gap with that may be too wide."]}, "run_times": {"this_property": ["HSE06 single point with band energies (24 atoms, 12 k-points, bands at 6 k-points, spin-polarised): 44 min on 16 vCPUs (Intel Xeon).", "HSE06 single point with band energies (24 atoms, 12 k-points, bands at 6 k-points, spin-polarised): 13 min on 32 vCPUs (Intel Xeon).", "PBEsol+U single point, 2 runs (24 atoms, 9 k-points, spin-polarised): 35 to 50 s each on 4 vCPUs (Intel Xeon).", "PBEsol+U search for the lowest filling of the orbitals (24 atoms, 9 k-points, spin-polarised, light settings): 50 s on 4 vCPUs (Intel Xeon).", "Together these used 19 vCPU-hours."]}}